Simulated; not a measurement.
{"formula": "YPdAuSi2", "space_group": "I-4m2", "property": "electron–phonon coupling and superconductivity", "method": {"name": "Harmonic phonons and their coupling to the electrons by linear response in PBEsol, with spin–orbit coupling, and then the isotropic Eliashberg equations, with an assumed μ* of 0.13, the conventional value (arXiv:cond-mat/9604124), which we take at the phonons' root mean square energy", "program": "dft", "known_error": "In our tests on 11 heavy superconductors it gave 0.4 to 3.4 times the measured transition temperatures, and typically 0.8 times."}, "notes": ["The mesh of phonons stands for a supercell 12 Å wide. The electrons' smearing of 0.4 eV, with which the phonons were calculated, can hide a weak charge-density wave. For the sums over the Fermi surface, the phonons and their coupling were interpolated onto a much denser mesh.", "A transition temperature of zero means that none was found down to 0.1 K.", "It's in PBEsol since we don't run r²SCAN's linear response with spin–orbit coupling."], "caution": "Some of these results are doubtful; see the notes after them.", "structure": {"cell": {"a": 4.162, "c": 10.147}, "sites": [["Y", "2a", 0, 0, 0], ["Pd", "2c", 0, 0.5, 0.25], ["Au", "2d", 0, 0.5, 0.75], ["Si", "4e", 0, 0, 0.3868]], "relaxed_in": "r²SCAN", "starting_structure": "a calculated one from the Open Quantum Materials Database"}, "values": {"electron_phonon_coupling_lambda": 0.32, "lambda_by_the_element_that_moves": {"Y": 0.07, "Pd": 0.09, "Au": 0.08, "Si": 0.08}, "three_lowest_branches_share_of_lambda_percent": 27, "most_strongly_coupled_share_of_the_zone_that_gives_half_of_lambda_percent": 43, "superconducting_temperature_K": 0.0, "superconducting_temperature_at_other_mu_star_K": {"0.10": 0.13, "0.16": 0}, "superconducting_temperature_anisotropic_K": 0.0, "sommerfeld_coefficient_with_phonon_enhancement_mJ_per_K2_per_mol_of_formula_units": 4.9, "states_of_both_spins_at_fermi_level_per_eV_per_atom": 0.31, "plasma_energy_eV": 5.3, "root_mean_square_fermi_speed_1e6_m_per_s": 0.78, "coupling_weighted_logarithmic_mean_phonon_energy_meV": 15, "coupling_weighted_root_mean_square_phonon_energy_meV": 22, "lambda_times_mean_square_phonon_energy_meV2": 150, "phonon_energy_below_which_half_of_lambda_lies_meV": 14, "highest_phonon_energy_meV": 59}, "ground_state": {"method": "r²SCAN", "program": "dft", "energy_above_hull_meV_per_atom": 0, "magnetic_order": "none"}, "notes_on_the_results": {"notes": ["The values aren't for the structure given, but for the one to which it relaxes again in PBEsol without spin–orbit coupling, where its volume is 1.9% smaller.", "With an eighth of the points on the mesh for the Fermi surface, λ comes out within 1%. The full mesh's density of states is within 3% of the converged one. The phonons' own mesh wasn't refined. At q = (0.5, 0, 0.5) in the reciprocal axes of the cell that is given, where a distortion would double the primitive cell, the phonons are merely interpolated, so an instability there could be missed."]}, "run_times": {"this_property": ["PBEsol single point, 2 runs (5 atoms): 5 s (128 k-points) and 15 s (1,125 k-points) on 4 vCPUs (Intel Xeon).", "PBEsol relaxation (5 atoms, 512 k-points, 6 steps): 14 s on 4 vCPUs (Intel Xeon).", "PBEsol+SOC DFPT electron–phonon coupling with its ground state, Boltzmann resistivity and Eliashberg equations (5 atoms, 432 k-points, 16-point q-mesh, 16,000-point fine k- and q-mesh): 3.2 h on 60 vCPUs (Intel Xeon).", "Together these used 189 vCPU-hours."]}}